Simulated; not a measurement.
{"formula": "La4Ni3RuSi4", "space_group": "P-4m2", "property": "Mössbauer parameters", "of": {"nucleus": "99Ru"}, "method": {"name": "r²SCAN", "program": "dft", "known_error": "In our tests its isomer shifts missed 11 measured ones by 0.06 mm/s on average, of a range of 1.9."}, "notes": ["The parameters are for atoms at rest. Velocities are for the γ ray of 89.4 keV. The coupling is eQVzz, for the excited level's tabulated quadrupole moment Q of +231 mb (Stone, IAEA, INDC(NDS)-0833, 2021).", "The hyperfine field rests on the calculated magnetic order, leaves out its orbital and dipolar parts, which can be as large, and isn't given as a value. In our tests on two oxides, with parallel spins, it was 0.9 and 2.9 times the measured one.", "The isomer shift is against Ru metal, from the density at the nucleus by a straight line that is fitted to the measured shifts of 11 sites. Four of those are complex ions, which we calculated in salts of our own choice. We haven't compared this nucleus's calculated couplings with measured ones.", "The gradients are those of the magnetic state, whose order, uneven filling of the orbitals or slight distortion can give a site a gradient or an asymmetry that the structure's symmetry forbids."], "caution": "The crystal's structure or ground state is in some doubt; see the notes after the results.", "structure": {"cell": {"a": 4.127, "c": 14.456}, "sites": [["La", "2g", 0, 0.5, 0.1512], ["La", "2g", 0, 0.5, 0.6598], ["Ni", "1a", 0, 0, 0], ["Ni", "1b", 0.5, 0.5, 0], ["Ni", "1c", 0.5, 0.5, 0.5], ["Ru", "1d", 0, 0, 0.5], ["Si", "2g", 0, 0.5, 0.4147], ["Si", "2g", 0, 0.5, 0.9204]], "relaxed_in": "r²SCAN", "starting_structure": "a calculated one, made by putting other elements into a structure from the Materials Project or the Crystallography Open Database and relaxing it with the learned potential PET-OMat"}, "values": {"sites": {"Ru": {"isomer_shift_mm_per_s": -0.17, "quadrupole_coupling_mm_per_s": -0.59, "Vzz_1e21_V_per_m2": -7.56, "asymmetry": 0, "Vzz_axis": "along c", "contact_hyperfine_field_T": null}}}, "ground_state": {"method": "r²SCAN", "program": "dft", "energy_above_hull_meV_per_atom": 40, "magnetic_order": "ferromagnetic", "kind_of_order_is_decided_in_this_method": false}, "notes_on_the_results": {"notes": ["At Ru the calculation gives a contact hyperfine field of +6.1 T, counted as positive along the crystal's net spin moment.", "By Löwdin's projections, Ru's d orbitals hold 7.47 electrons, and dxy + dx²−y² − (dxz + dyz)/2 − dz² is −0.15, with z along the axis of Vzz. These counts move charge from anions to cations, so they compare only between sites with like neighbours, and to about 0.03 electron. A positive imbalance makes Vzz more positive, but uneven p orbitals, which aren't counted, often outweigh it.", "The remaining notes are on the crystal's structure and ground state.", "The magnetic order is undecided, since the lowest states are too close to rank with confidence. DFT often gives a metal weak moments that the real one lacks, so this one's may not be real."]}, "run_times": {"this_property": ["r²SCAN single point with electric field gradients, 2 runs (12 atoms, spin-polarised): 43 s (392 k-points) and 68 s (726 k-points) on 16 vCPUs (AMD EPYC).", "r²SCAN single point (12 atoms, 392 k-points, spin-polarised): 65 s on 16 vCPUs (AMD EPYC).", "Together these used 47 vCPU-minutes."]}}